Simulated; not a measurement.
{"formula": "C4H6NiO6", "space_group": "P2_1/c", "property": "magnetic ground state among collinear orders", "method": {"name": "r²SCAN+U+rVV10 (U = 2.4 eV on Ni)", "program": "dft", "known_error": "On oxides and halides with a U in our tests, it told rightly whether a magnet has a net moment or is an antiferromagnet in 158 of 184, missed measured ordered moments by 0.3 μB on average, and gave an order to 10 of 11 that really have none. Its competing phases and elements may have used one too. Put on one zero, their energies agreed within 0.13 meV per atom in nine of ten, but about one magnetic run in fifty ended in another state."}, "notes": ["The moments are spins alone, and a site's is that within a sphere whose radius is about 0.4 of its atom's shortest bond.", "In our tests on oxides of divalent Mn or Ni, the gap in r²SCAN with a U was mostly too narrow, by up to 1.8 eV."], "caution": "Some of these results are doubtful; see the notes after them.", "structure": {"cell": {"a": 4.978, "b": 6.894, "c": 8.951, "beta": 108.45}, "sites": [["Ni", "2a", 0, 0, 0], ["H", "4e", 0.2088, 0, 0.4163], ["H", "4e", 0.3472, 0.1851, 0.3234], ["H", "4e", 0.4695, 0.198, 0.0668], ["C", "4e", 0.0985, 0.7026, 0.2162], ["C", "4e", 0.1988, 0.1548, 0.3879], ["O", "4e", 0.1984, 0.617, 0.3473], ["O", "4e", 0.239, 0.6739, 0.6691], ["O", "4e", 0.265, 0.2332, 0.0289]], "relaxed_in": "r²SCAN+U+rVV10 (U = 2.4 eV on Ni)", "starting_structure": "a measured one from the Crystallography Open Database"}, "values": {"magnetic_order": "antiferromagnetic", "kind_of_order_is_decided_in_this_method": true, "net_moment_μB_per_formula_unit": 0.0, "site_moments_μB": {"Ni": [1.71, -1.71]}, "list_of_orders": [{"order": "spins opposed in all of the Ni–Ni pairs at 4.98 Å, all at 5.65 Å and none at 6.89 Å", "energy_meV_per_magnetic_atom": -10.1}, {"order": "the ground state's order (spins opposed in none of the Ni–Ni pairs at 4.98 Å, all at 5.65 Å and none at 6.89 Å)", "energy_meV_per_magnetic_atom": -10.1}, {"order": "spins opposed in all of the Ni–Ni pairs at 4.98 Å, half at 5.65 Å and all at 6.89 Å", "energy_meV_per_magnetic_atom": -5.2}, {"order": "spins opposed in all of the Ni–Ni pairs at 4.98 Å, half at 5.65 Å and none at 6.89 Å", "energy_meV_per_magnetic_atom": -5.2}, {"order": "parallel spins", "energy_meV_per_magnetic_atom": 0}]}, "ground_state": {"method": "r²SCAN+U+rVV10", "program": "dft", "energy_above_hull_meV_per_atom": 146}, "notes_on_the_results": {"notes": ["By their coarse meshes of k-points, the list's energies can be several meV off.", "Its volume ends 10% smaller and its cell's b ends 10% shorter than in the measured structure from which it began. The calculation leaves out thermal and zero-point expansion.", "Spins are parallel out to 4.98 Å, and opposed in all of the Ni–Ni pairs at 5.65 Å and in all at 6.53 Å. The spins form alternating (001) layers, 4.2 Å apart.", "This is the lowest state found from 14 collinear starts. The list's distances and energies, per Ni, are from rougher runs with fewer k-points, on the structure relaxed from parallel spins. With the two compared states relaxed and with the full k-points, this state lies 10.1 meV per Ni below parallel spins. The list leaves out further states, from −5.1 up."]}}